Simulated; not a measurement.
{"formula": "NaLiPaI6", "space_group": "P-31c", "property": "relaxed structure and formation energy", "method": {"name": "r²SCAN+rVV10", "program": "dft", "known_error": "On compounds of Pa to Cm in our tests, with or without rVV10, it missed over 50 measured formation enthalpies by 0.07 to 0.08 eV per atom and 147 volumes by 2.2% on average. Its competing phases and elements may have used any of our builds. Put on one zero, their energies agreed within 0.13 meV per atom in nine of ten, but about one magnetic run in fifty ended in another state."}, "notes": ["A learned potential took the relaxation's first steps, and DFT finished it. No distortion of lower symmetry was looked for, except any that an order of spins or orbitals brings, so the crystal may be unstable against one.", "The values with spin–orbit coupling rest on a further run, with no atom moved and the spins started along c. All the others leave it out. With Pa to Cm we haven't tested the coupling's effect on the formation energy against measurement, and it can differ much between functionals and between programs.", "The hull is built from a list of measured and predicted phases of these elements, in the same method. Most of those were relaxed by a learned potential and then loosely by DFT, which in a few left the potential's cell as it was.", "In our tests the cohesive energies of Th to Cm missed by up to 1 eV per atom.", "Our list of phases has no other structure of this formula, so none was compared.", "Few compounds of Pa have been made, so a missing competing phase is likelier than usual.", "A partly filled 5f shell has several states in r²SCAN, and a calculation can end in one that is up to 0.1 eV per atom above the lowest, with another gap and another ranking of the magnetic orders.", "The moments on protactinium are the spins alone, without the orbital moment, which opposes the spin and is usually as large or larger. The real moments on protactinium, and their order, may be quite different, or they may vanish.", "Protactinium has no stable isotope, so this crystal is radioactive.", "With spin–orbit coupling a gap in r²SCAN+rVV10 is usually too narrow, so it needn't be nearer the real one than the gap without.", "r²SCAN+rVV10 can choose the wrong magnetic order, or give one to a crystal that really has none."], "caution": "Some of these results are doubtful; see the notes after them.", "values": {"formation_energy_eV_per_atom": -1.265, "energy_above_hull_meV_per_atom": 12, "cohesive_energy_eV_per_atom": 3.3, "band_gap_eV": 1.18, "gap_is_direct": true, "least_direct_gap_eV": 1.18, "density_g_per_cm3": 4.89, "volume_Å3_per_atom": 38.59, "magnetic_order": "antiferromagnetic", "kind_of_order_is_decided_in_this_method": false, "net_moment_μB_per_formula_unit": 0.0, "formation_energy_with_spin_orbit_eV_per_atom": -1.251, "band_gap_with_spin_orbit_eV": 0.94, "dimensions_of_bonding": 3, "is_polar": false, "nearest_neighbours_Å": {"Li–I": 2.99, "Pa–I": 3.03, "Na–I": 3.18}, "neighbours": {"Na": "6 I at 3.18 Å [NaI₆ octahedron]", "Li": "6 I at 2.99 Å [LiI₆ octahedron]", "Pa": "6 I at 3.03 Å [PaI₆ octahedron]", "I": "1 Li at 2.99 Å, 1 Pa at 3.03 Å and 1 Na at 3.18 Å"}, "lowest_mixture_of_other_formulas": [{"formula": "Li2PaI6", "space_group": "P-31c", "share_of_atoms": 0.5, "formation_energy_eV_per_atom": -1.264, "structure_is_by_analogy": true}, {"formula": "Na2PaI6", "space_group": "Pnnm", "share_of_atoms": 0.5, "formation_energy_eV_per_atom": -1.291, "structure_is_from": "Alexandria"}], "energy_above_that_mixture_meV_per_atom": 12}, "structure": {"cell": {"a": 7.545, "c": 14.092}, "sites": [["Na", "2b", 0, 0, 0], ["Li", "2c", "1/3", "2/3", 0.25], ["Pa", "2d", "2/3", "1/3", 0.25], ["I", "12i", 0.0043, 0.3502, 0.1268]], "relaxed_in": "r²SCAN+rVV10", "before_relaxation": {"source": "a calculated one from the Alexandria database", "space_group": "P-31c", "cell": {"a": 7.685, "c": 14.571}, "sites": [["Na", "2b", 0, 0, 0], ["Li", "2c", "1/3", "2/3", 0.25], ["Pa", "2d", "2/3", "1/3", 0.25], ["I", "12i", 0.0005, 0.3515, 0.1306]]}}, "notes_on_the_results": {"notes": ["Through its 6 I, Na shares corners with 6 Li and 6 Pa. Through its 6 I, Li shares edges with 3 Pa, and corners with 6 Na. Through its 6 I, Pa shares edges with 3 Li, and corners with 6 Na.", "The formation energy is relative to bcc Na, bcc Li, tetragonal Pa and solid I₂.", "The magnetic order is undecided, since the lowest states are too close to rank with confidence. The spins lie 7.5 Å or more apart and hardly couple, so they would be paramagnetic at all but the lowest temperatures.", "The band gap is direct, at M. r²SCAN puts the filled 5f levels of protactinium too high and the empty ones too low, so the real gap may be much wider than r²SCAN's, as it was by 1.5 to 2 eV in our tests of three dioxides."]}, "run_times": {"relaxation_and_ground_state": ["The learned potential PET-MAD, first guess at the structure, which DFT may not use (18 atoms): 6 s on 4 vCPUs (AMD EPYC).", "r²SCAN+rVV10 single point, 5 runs (18 atoms): from 18 s (12 k-points, light settings) to 49 s (18 k-points, spin-polarised) on 4 vCPUs (Intel Xeon), summing to 2.9 min.", "r²SCAN+rVV10 single point, 5 runs (spin-polarised, light settings): from 8 s (36 atoms, 6 k-points) to 33 s (36 atoms, 16 k-points) on 16 vCPUs, summing to 1.7 min.", "r²SCAN+rVV10 relaxation, 3 runs (18 atoms, spin-polarised): from 13 s (18 k-points, 5 steps) to 46 s (75 k-points, 2 steps) on 16 vCPUs, summing to 85 s.", "r²SCAN+rVV10 single point with band energies, 3 runs (18 atoms, spin-polarised): from 26 s (12 k-points, bands at 9 k-points) to 1.8 min (75 k-points, bands at 43 k-points) on 16 vCPUs (Intel Xeon), summing to 3.8 min.", "r²SCAN+rVV10+SOC single point with band energies, 2 runs (18 atoms, 12 k-points): 59 s (bands at 9 k-points) and 1.7 min (with a search for the band edges over many further k-points) on 16 vCPUs (Intel Xeon).", "Together these used 2.8 vCPU-hours."]}}